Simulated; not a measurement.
{"conductor": "HfN (rock salt)", "boundary": "Σ11 (332)[1-10] symmetric tilt boundary", "disorientation_deg": 50.5, "series": ["The resistance of grain boundaries in HfN (rock salt): symmetric tilt about [1-10]", "The resistance of grain boundaries in HfN (rock salt): the misorientation of the (113) twin, on other planes through [1-10]", "The resistance of the Σ11 (332)[1-10] symmetric tilt boundary in cubic conductors"], "method": "Landauer transmission at zero bias between two semi-infinite perfect crystals, from plane-wave PAW DFT in our DFT code, in r²SCAN, PBEsol, LAK (the meta-GGA of Lebeda, Aschebrock and Kümmel) and PBEsol+SOC (with spin–orbit coupling), all on one structure. The junction's potential comes from a slab of 224 atoms, with about 15 Å or more of each crystal, k-points that span 57 Å or more, Fermi–Dirac occupations at 300 K and no search for lower electronic states. Each crystal's potential comes from a bulk run of its own. The plane waves fade out smoothly around 510 eV in r²SCAN, 480 eV in PBEsol, 570 eV in LAK and 480 eV in PBEsol+SOC. The conductance per area, G, is averaged over the electrons' energies at 300 K, with the atoms at rest, and is summed over 226 inequivalent k-points in r²SCAN, which the program refined. With G₁ and G₂ the perfect crystals' ballistic conductances, the specific resistance is 1/G − (1/G₁ + 1/G₂)/2, a formula that takes the arriving electrons' directions to be randomised. 1 fΩ m² is 10⁻¹⁵ Ω m². In r²SCAN, PBEsol, LAK and PBEsol+SOC we left out the program's second self-consistent run, at 300 K and on refined k-points.", "structure_found_by": "The clean boundary is flat, ordered and at 0 K. 2,882 trials on interatomic potentials, ranked by the learned potential PET-MAD, proposed its forms, at the crystal's own composition. r²SCAN relaxed the best in a periodic bicrystal, whose boundaries are about 13 Å apart, and this is the lowest that ended soundly, or the simplest that ties with it. It was then set between two perfect crystals at r²SCAN's lattice, which were held at the offset of that bicrystal's grains, and r²SCAN relaxed the 25 Å between them again, in a slab with about 7 Å or more of each.", "tests": "On 15 ordered grain boundaries in 11 conductors, 25 Å of each crystal in the slab changed the resistance by at most 0.5%. Relaxing a region about 10 Å thicker around each of those boundaries changed its resistance by at most 2%. As a second code, SIESTA with TBtrans repeated 200 of our smaller ordered boundaries in PBEsol, on the same structures and by the same formula. Of those, 95 had a guest, and 183 were drawn at random. It gave no result on 2 more. Our DFT code's whole resistance differed from SIESTA's by a median 1.3%, and by at most 20%.", "lab_check": "We found no usable measurement of the resistance of a boundary or fault in such a compound. On elemental metals' clean boundaries this method missed its lab check, as in earlier studies, since real polycrystals resisted up to several times as much.", "doubts": ["Some of these results are doubtful; see the notes after them."], "results": {"r²SCAN": {"specific_resistance_fOhm_m2": 1.87, "conductance_per_fOhm_m2": 0.3681, "perfect_crystal's_ballistic_conductance_per_fOhm_m2": 1.18, "percent_of_channels_reflected": 68.8, "program's_estimate_of_the_k_sum's_error_in_the_conductance_percent": 0.7}, "PBEsol": {"specific_resistance_fOhm_m2": 1.71, "conductance_per_fOhm_m2": 0.3922, "perfect_crystal's_ballistic_conductance_per_fOhm_m2": 1.19, "percent_of_channels_reflected": 67.0, "program's_estimate_of_the_k_sum's_error_in_the_conductance_percent": 0.7}, "LAK": {"specific_resistance_fOhm_m2": 1.97, "conductance_per_fOhm_m2": 0.3547, "perfect_crystal's_ballistic_conductance_per_fOhm_m2": 1.17, "percent_of_channels_reflected": 69.7, "program's_estimate_of_the_k_sum's_error_in_the_conductance_percent": 0.7}, "PBEsol+SOC": {"specific_resistance_fOhm_m2": 1.73, "conductance_per_fOhm_m2": 0.386, "perfect_crystal's_ballistic_conductance_per_fOhm_m2": 1.16, "percent_of_channels_reflected": 66.8, "program's_estimate_of_the_k_sum's_error_in_the_conductance_percent": 0.7}}, "range_across_methods_as_percent_of_their_mean": 14.1, "resistivity_that_one_such_boundary_across_a_line_every_10_nm_would_add_uOhm_cm": {"r²SCAN": 18.7, "PBEsol": 17.1, "LAK": 19.7, "PBEsol+SOC": 17.3}, "copper_calculated_likewise": {"boundary": "Σ5 (210)[001] symmetric tilt boundary", "specific_resistance_fOhm_m2": {"r²SCAN": 0.142, "PBEsol": 0.14, "LAK": 0.146}, "this_boundary's_over_that": {"r²SCAN": 13, "PBEsol": 12, "LAK": 13}}, "the_boundary": {"about": "In r²SCAN, for the clean boundary in the periodic bicrystal. A bond joins unlike atoms within 2.83 Å. An atom is disturbed if its neighbours lie, as a root mean square, over a tenth of the shortest bond from their places in either grain. The grains are distorted even in their middles, so the bicrystal's two boundaries interact. ", "lattice_constants_A": [4.525, 4.525, 4.525], "energy_J_m2": 1.538, "excess_volume_A3_per_A2": 0.57, "repeat's_area_A2": 48.0, "the_boundary's_plane_is": "a glide plane", "disturbed_atoms_per_nm2": 54.1, "net_bonds_missing_per_nm2": 12.5, "shortest_distances_A": {"bicrystal": {"Hf–Hf": 2.94, "Hf–N": 2.09, "N–N": 2.61}, "bulk": {"Hf–Hf": 3.2, "Hf–N": 2.26, "N–N": 3.2}}}, "its_electrons": {"method": "r²SCAN", "percent_reflected_at_0.15_eV_below_the_Fermi_level_at_it_and_0.15_eV_above": [67, 69, 69]}, "structure": {"repeat_in_the_plane_A": [[3.1999, 0.0, 0.0], [0.0, 15.0088, 0.0]], "lower_crystal": {"fills_the_heights_below_A": 0.769, "vectors_A": [[-3.1999, 0.0, 0.0], [0.0, -15.0088, 0.0], [1.5999, 2.7289, 0.4824]], "atoms_A": [["Hf", 0.8, 9.892, 6.316], ["N", 0.8, 9.21, 10.176]]}, "atoms_between_A": [["N", 2.4, 2.396, 1.0], ["Hf", 2.4, 9.892, 0.997], ["N", 0.8, 5.126, 1.499], ["Hf", 0.8, 12.628, 1.48], ["N", 2.4, 7.855, 1.979], ["Hf", 2.4, 0.347, 1.947], ["N", 0.8, 10.576, 2.453], ["Hf", 0.8, 3.075, 2.437], ["N", 2.4, 13.292, 2.924], ["Hf", 2.4, 5.81, 2.954], ["N", 0.8, 1.022, 3.401], ["Hf", 0.8, 8.525, 3.446], ["N", 2.4, 3.762, 3.897], ["Hf", 2.4, 11.238, 3.917], ["N", 0.8, 6.483, 4.406], ["Hf", 0.8, 13.978, 4.369], ["N", 2.4, 9.204, 4.886], ["Hf", 2.4, 1.717, 4.854], ["N", 0.8, 11.938, 5.344], ["Hf", 0.8, 4.445, 5.369], ["N", 2.4, 14.659, 5.796], ["Hf", 2.4, 7.169, 5.852], ["N", 0.8, 2.4, 6.292], ["Hf", 0.8, 9.903, 6.319], ["Hf", 2.4, 12.62, 6.774], ["N", 2.4, 5.153, 6.854], ["Hf", 0.8, 0.351, 7.2], ["N", 0.8, 7.847, 7.337], ["Hf", 2.4, 3.09, 7.705], ["N", 2.4, 10.583, 7.8], ["N", 0.8, 13.304, 8.219], ["Hf", 0.8, 5.768, 8.348], ["N", 2.4, 0.999, 8.634], ["Hf", 2.4, 8.534, 8.783], ["N", 0.8, 3.778, 9.226], ["Hf", 0.8, 11.29, 9.281], ["Hf", 2.4, 13.975, 9.66], ["N", 2.4, 6.453, 9.736], ["Hf", 0.8, 1.81, 10.055], ["N", 0.8, 9.258, 10.092], ["N", 2.4, 12.029, 10.706], ["N", 0.8, 14.693, 11.036], ["Hf", 2.4, 4.442, 11.056], ["Hf", 0.8, 7.138, 11.24], ["N", 2.4, 2.339, 11.293], ["Hf", 2.4, 9.956, 11.659], ["Hf", 0.8, 12.726, 12.261], ["Hf", 2.4, 0.478, 12.39], ["N", 2.4, 6.149, 12.599], ["N", 0.8, 8.814, 12.667], ["N", 0.8, 1.309, 13.563], ["N", 2.4, 13.653, 13.631], ["Hf", 2.4, 7.982, 13.84], ["Hf", 0.8, 5.222, 13.969], ["Hf", 2.4, 2.452, 14.571], ["N", 2.4, 9.843, 14.937], ["Hf", 0.8, 14.643, 14.99], ["Hf", 2.4, 11.947, 15.174], ["N", 0.8, 7.188, 15.195], ["N", 2.4, 4.525, 15.524], ["N", 0.8, 1.753, 16.138], ["Hf", 0.8, 9.314, 16.175], ["N", 2.4, 13.957, 16.494], ["Hf", 2.4, 6.471, 16.57], ["Hf", 0.8, 3.786, 16.949], ["N", 0.8, 11.282, 17.004], ["Hf", 2.4, 1.03, 17.447], ["N", 2.4, 8.503, 17.596], ["Hf", 0.8, 13.273, 17.882], ["N", 0.8, 5.8, 18.011], ["N", 2.4, 3.079, 18.43], ["Hf", 2.4, 10.595, 18.525], ["N", 0.8, 0.342, 18.893], ["Hf", 0.8, 7.855, 19.03], ["N", 2.4, 12.657, 19.376], ["Hf", 2.4, 5.116, 19.456], ["N", 0.8, 9.904, 19.938], ["Hf", 0.8, 2.398, 19.911], ["N", 2.4, 7.154, 20.434], ["Hf", 2.4, 14.674, 20.378], ["N", 0.8, 4.433, 20.886], ["Hf", 0.8, 11.95, 20.861], ["N", 2.4, 1.699, 21.344], ["Hf", 2.4, 9.221, 21.376], ["N", 0.8, 13.987, 21.824], ["Hf", 0.8, 6.474, 21.861], ["N", 2.4, 11.267, 22.333], ["Hf", 2.4, 3.733, 22.313], ["N", 0.8, 8.526, 22.83], ["Hf", 0.8, 1.02, 22.785], ["N", 2.4, 5.788, 23.306], ["Hf", 2.4, 13.315, 23.276], ["N", 0.8, 3.071, 23.777], ["Hf", 0.8, 10.58, 23.793], ["N", 2.4, 0.35, 24.252], ["Hf", 2.4, 7.851, 24.283], ["N", 0.8, 12.63, 24.731], ["Hf", 0.8, 5.124, 24.75], ["N", 2.4, 9.901, 25.23], ["Hf", 2.4, 2.387, 25.233]], "upper_crystal": {"fills_the_heights_above_A": 25.461, "vectors_A": [[3.1999, 0.0, 0.0], [0.0, 15.0088, 0.0], [-1.5999, -2.7289, 0.4824]], "atoms_A": [["Hf", 2.4, 5.117, 19.431], ["N", 2.4, 5.799, 23.291]]}}, "notes_on_the_results": {"doubts": ["The bicrystal in which it was searched was distorted even in its grains' middles, so thicker grains may have another form.", "In the transmission's longer slab r²SCAN leaves a force of 0.18 eV/Å on a relaxed atom."]}, "run_times": ["r²SCAN relaxation between two leads, in our DFT code (160 atoms): 674 s on 32 vCPUs (Intel Xeon).", "r²SCAN transmission in our DFT code, in which at least one calculation stopped for want of memory: 2,692 s on 32 vCPUs (Intel Xeon).", "r²SCAN transmission in our DFT code (224 atoms): 118 s on one H100.", "PBEsol transmission in our DFT code, in which at least one calculation stopped for want of memory: 815 s on 32 vCPUs (AMD EPYC).", "PBEsol transmission in our DFT code (224 atoms): 118 s on one H100.", "LAK transmission in our DFT code, in which at least one calculation stopped for want of memory: 158 s on 32 vCPUs (Intel Xeon).", "LAK transmission in our DFT code (224 atoms): 144 s on one H100.", "transmission in our DFT code, with no result as it ran out of memory: 293 s on one H100.", "PBEsol+SOC transmission in our DFT code, in which at least one calculation stopped for want of memory: 7 s on 32 vCPUs (Intel Xeon).", "PBEsol+SOC transmission in our DFT code (224 atoms): 1,007 s on one H100."]}